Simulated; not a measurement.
{"formula": "Gd2AlGe2", "space_group": "C2/c", "property": "surface energy and work function", "of": {"face": "(1 0 0)", "termination": "Gd, with Ge at 0.09 Å beneath it as cut"}, "method": {"name": "r²SCAN on a slab", "program": "dft", "known_error": "In our r²SCAN tests on four faces of Fe and Ni, work functions were 0.25 to 1.0 eV too low, and Fe's mean surface energy matched measurement; other magnets' are untested."}, "notes": ["The slab was started in the crystal's magnetic order, and no other was tried at the face.", "The surface stress is rough: in our test on one face of a metal, it went from 0.8 to 1.9 N/m with the mesh and the thickness.", "The moments are sizes, for each element's outermost atoms, however deep those lie. Each is within a sphere whose radius is about 0.4 of its atom's shortest bond, so a change in that bond at the face changes the value by that alone.", "The cut breaks 18.2 Gd–Ge (3.06 to 3.11 Å), 13.7 Gd–Gd (3.65 to 3.77 Å), 9.1 Gd–Al (3.50 Å) and 4.6 Ge–Ge (2.69 Å) bonds per nm², for the two new faces together.", "The slab is bare and stoichiometric. A learned potential (PET-OMat, with Tb for Gd) chose its cut and starting positions, from which r²SCAN relaxed it. A reconstruction may have been missed, and no other thickness was tried.", "The remaining notes are on the crystal's structure and ground state.", "r²SCAN can choose the wrong magnetic order in a metal."], "values": {"surface_energy_J_per_m2": 1.01, "work_function_eV": 3.35, "tensile_surface_stress_averaged_over_directions_N_per_m": 2.0, "outer_atoms_move_out_from_slab_middle_A": {"Gd": -0.03}, "moment_within_spheres_of_topmost_atoms_μB": {"Gd": 7.11}, "their_moment_within_spheres_in_the_crystal_μB": {"Gd": 7.21}}, "structure": {"cell": {"a": 10.205, "b": 5.667, "c": 7.755, "beta": 104.97}, "sites": [["Gd", "8f", 0.1456, 0.1289, 0.1476], ["Al", "4e", 0, 0.659, 0.25], ["Ge", "8f", 0.1366, 0.3716, 0.4981]], "relaxed_in": "r²SCAN", "starting_structure": "a measured one from the Crystallography Open Database", "slab": {"atoms": 30, "thickness_A": 14.8, "surface_cell": {"a": 5.67, "b": 7.76, "gamma": 90.0}}}, "ground_state": {"method": "r²SCAN", "program": "dft", "energy_above_hull_meV_per_atom": 0, "magnetic_order": "ferromagnetic"}, "notes_on_the_results": {"notes": ["Another cut of this face gives 1.12 J/m²."]}, "run_times": {"this_property": ["The learned potential PET-OMat, first guess at the structure, which DFT may not use (10 atoms): 9 s on 4 vCPUs (AMD EPYC).", "The learned potential PET-OMat, screening and relaxations of candidate slabs, 3 runs (at most 96 atoms): from 34 s (1 face) to 3.0 min (15 faces) on 16 vCPUs (AMD EPYC), summing to 4.2 min.", "r²SCAN relaxation in a fixed cell, 5 runs (spin-polarised, cell with vacuum): from 78 s (30 atoms, 35 k-points, 5 steps) to 4.6 min (40 atoms, 28 k-points, 5 steps) on 16 vCPUs (AMD EPYC), summing to 13 min.", "r²SCAN single point, 9 runs (spin-polarised): from 53 s (10 atoms, 900 k-points) to 4.1 min (40 atoms, 60 k-points, cell with vacuum) on 16 vCPUs (AMD EPYC), summing to 22 min.", "Together these used 11 vCPU-hours.", "These runs were for 5 cuts of its faces together."]}}